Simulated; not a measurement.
{"formula": "CaCoAgP", "space_group": "P4/nmm", "property": "orbital make-up of the electronic states", "method": {"name": "r²SCAN, with Löwdin's projections of the states", "program": "our DFT code", "known_error": "In our tests on 61 crystals, our DFT code and VASP agreed within 0.05 eV on a centre and 1 point on a share nine times in ten, but another choice of orbitals often changes a share by 10 to 60% of itself, and typically moves a centre by 0.1 eV, or by 0.3 for an early metal's d and 0.7 for a metal's p."}, "notes": ["Our DFT code projects the states on free atoms' orbitals, made orthogonal by Löwdin's method, and our own script averages over energy, so counts and shares are approximate.", "A shell's centre is the mean energy of the middle 80% of its filled states, over all its element's atoms, and its marks are the means around their 10% and 90% points. Its count includes its share of the bonds, so a formally empty shell has one too.", "Energies are from the Fermi level, and states are counted down to −12 eV, or −17 for P 3p. A shell may have gaps between its marks, so its centre is a mean and needn't be a level. Weight in a distant band can pull a mark far out, and the centre too.", "Densities of states are of both spins, and are converged to about 5%, except beside narrow peaks and in dips. Those at the Fermi level are averaged over about 0.1 eV, so beside a steep edge they take in its tail.", "The rest of the states lies in shells that aren't named, such as most elements' outer s, or in no orbital, as between the atoms. Most metals' empty p shells aren't projected on, so their neighbours' counts and shares take in part of that weight.", "The empty d shell of Ca is projected on for the shares, and not for the counts.", "The d shell of Ca is wide enough to take in part of the neighbours' states, so its weight at the Fermi level can be too high.", "The remaining notes are on the crystal's structure and ground state.", "r²SCAN puts the magnetic metals Cr, Fe and Co too low in energy beside many of their compounds, so one that has been made can seem unstable, most of all where that element is among its competing phases.", "r²SCAN can give a metal moments that are too large, or that the real one lacks, and can choose the wrong order."], "caution": "The crystal's structure or ground state is in some doubt; see the notes after the results.", "values": {"filled_shells": {"Co 3d": {"electrons_per_atom": 8.0, "centre_eV": -2.24, "lower_mark_eV": -4.6, "upper_mark_eV": -0.7}, "Ag 4d": {"electrons_per_atom": 9.9, "centre_eV": -4.88, "lower_mark_eV": -6.0, "upper_mark_eV": -3.8}, "P 3p": {"electrons_per_atom": 4.1, "centre_eV": -4.34, "lower_mark_eV": -6.0, "upper_mark_eV": -1.5}}, "states_at_the_fermi_level_per_eV_per_atom": 0.51, "mean_states_per_eV_per_atom_in_ranges_from_the_fermi_level": {"−1.5 to 0 eV": 0.67, "−0.3 to 0 eV": 0.59, "0 to 0.3 eV": 0.44, "0 to 1.5 eV": 0.5}, "shares_at_the_fermi_level_percent": {"Co 3d": 38, "Ca 3d": 18, "P 3p": 17, "Ag 4d": 1, "the rest": 26}, "states_at_the_fermi_level_per_eV_per_atom_of_its_element": {"Ca 3d": 0.37, "Co 3d": 0.78, "Ag 4d": 0.029, "P 3p": 0.34}}, "structure": {"origin_choice": 2, "cell": {"a": 3.784, "c": 10.29}, "sites": [["Ca", "2c", 0.25, 0.25, 0.2412], ["Co", "2a", 0.75, 0.25, 0], ["Ag", "2b", 0.75, 0.25, 0.5], ["P", "2c", 0.25, 0.25, 0.8884]], "relaxed_in": "r²SCAN", "starting_structure": "a calculated one from the Alexandria database"}, "ground_state": {"method": "r²SCAN", "program": "our DFT code", "energy_above_hull_meV_per_atom": 79, "magnetic_order": "antiferromagnetic", "kind_of_order_is_decided_in_this_method": false}, "notes_on_the_results": {"notes": ["Within 1.5 eV of the Fermi level the density of states, per eV and atom and averaged over about 0.1 eV, is highest (1.30) at the lower end of that range. Within 1.5 eV of the Fermi level it is lowest (0.37) at +0.40 eV.", "The remaining notes are on the crystal's structure and ground state.", "The magnetic order is undecided, since the lowest states are too close to rank with confidence."]}, "run_times": {"this_property": ["Our DFT code, r²SCAN single point with density of states, 2 runs (32 atoms, 243 k-points, 867-point k-mesh for the density of states, spin-polarised): 3.0 to 3.4 min each on 16 vCPUs (AMD EPYC).", "Of these, the runs added for the analysis of the shells (methods run: r²SCAN) used 54 vCPU-minutes.", "Of these, the runs added for the analysis of the Fermi level (methods run: r²SCAN) used 48 vCPU-minutes.", "A calculation may also rest on runs that weren't added for it."]}}